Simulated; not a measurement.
{"material": "amorphous Zr₅₅Ti₂₅Hf₂₀ oxide", "nominal_atomic_percent": {"Hf": 6.67, "O": 66.67, "Ti": 8.33, "Zr": 18.33}, "how_its_cells_were_made": "The learned potential PET-MAD-S 1.6 cooled 6 melts of about 100 atoms (starting temperature 3600 to 4100 K) at 80 to 90 K/ps, with its pressure corrected to DFT's, to 45% of their starting temperature, and then to 300 K in a few ps. VASP, in r²SCAN+rVV10 without spin, then relaxed each glass's atoms and volume at 0 K. Springs kept the hot anions from pairing. So fast a quench leaves more disorder than a real glass has, and the composition may really crystallise or unmix.", "cell": "Number 5 of 6. One cell's values scatter about the glass's.", "atoms_in_the_cell": {"Hf": 6, "O": 66, "Ti": 9, "Zr": 18}, "structure": {"method": "A learned potential's quench, last relaxed in r²SCAN+rVV10 by our DFT code.", "cubic_cell_side_angstrom": 10.737, "positions_angstrom": {"Hf": [[1.83, 5.48, 10.15], [2.82, 10.25, 1.48], [5.14, 7.12, 6.85], [1.67, 9.84, 4.5], [9.97, 4.75, 3.92], [1.67, 7.78, 7.31]], "O": [[0.68, 6.16, 3.54], [8.89, 1.18, 7.55], [4.9, 4.17, 2.19], [10.62, 8.98, 3.68], [6.63, 0.64, 8.78], [8.82, 4.37, 1.21], [1.23, 6.09, 6.31], [2.44, 1.16, 0.17], [8.76, 9.23, 9.31], [4.01, 10.33, 4.53], [9.9, 2.01, 10.49], [6.26, 8.3, 8.12], [10.6, 0.55, 5.08], [6.34, 5.35, 0.39], [10.51, 3.06, 2.78], [1.63, 3.53, 0.24], [8.04, 6.45, 9.13], [5.97, 6.68, 2.64], [6.63, 9.28, 0.23], [7.23, 6.51, 6.24], [7.83, 0.84, 0.61], [7.43, 3.33, 9.67], [2.43, 8.0, 5.21], [7.38, 0.59, 5.41], [3.77, 4.73, 10.71], [8.39, 5.97, 3.38], [0.04, 0.05, 9.09], [3.58, 3.14, 5.88], [2.16, 6.47, 1.17], [2.35, 0.93, 8.28], [4.7, 9.27, 2.07], [7.1, 2.76, 2.31], [6.28, 4.93, 4.51], [1.18, 9.58, 6.61], [8.36, 3.4, 4.64], [4.53, 7.38, 10.61], [0.52, 2.61, 7.81], [4.35, 10.2, 10.28], [8.78, 1.02, 3.22], [10.19, 7.33, 0.57], [5.39, 7.94, 4.99], [5.18, 5.34, 8.04], [3.84, 5.64, 5.85], [7.46, 8.7, 3.78], [8.82, 9.17, 6.22], [3.42, 5.84, 3.4], [5.35, 2.21, 4.38], [3.63, 8.01, 7.67], [8.87, 4.27, 7.71], [2.24, 4.8, 8.2], [2.75, 3.07, 3.2], [6.38, 0.2, 3.04], [9.51, 5.42, 5.74], [0.57, 3.69, 5.24], [1.14, 9.34, 0.64], [10.38, 7.68, 7.96], [2.18, 1.03, 5.5], [4.13, 1.04, 1.96], [4.96, 0.79, 6.93], [5.07, 2.16, 10.65], [2.35, 8.75, 2.83], [1.64, 7.39, 9.35], [0.01, 4.94, 9.37], [6.75, 3.1, 6.78], [1.62, 0.46, 2.89], [4.27, 3.0, 8.47]], "Ti": [[3.72, 4.33, 7.32], [7.23, 1.85, 4.0], [5.44, 9.46, 3.67], [7.8, 4.55, 6.12], [6.93, 6.98, 4.22], [5.45, 8.67, 9.83], [2.21, 6.35, 4.71], [7.09, 1.35, 7.1], [4.09, 1.26, 5.43]], "Zr": [[0.45, 0.68, 7.08], [8.98, 2.3, 1.56], [7.02, 4.84, 2.2], [5.62, 4.05, 9.71], [4.21, 1.01, 8.9], [0.1, 4.53, 7.2], [0.72, 7.75, 2.08], [8.76, 4.84, 9.83], [1.13, 2.16, 3.99], [8.63, 0.5, 9.49], [5.89, 0.31, 1.05], [4.42, 4.19, 4.24], [4.28, 6.18, 1.45], [8.35, 7.89, 7.71], [10.7, 8.58, 9.86], [3.42, 2.81, 1.22], [8.98, 9.99, 4.47], [1.04, 1.99, 9.75]]}}, "density": {"method": "The volume that VASP's r²SCAN+rVV10 gave after the learned potential's quench.", "known_error": "It was 4% from the measured density (root mean square) in 45 oxide glasses and dense films.", "g_per_cm3": 5.63}, "thermal_conductivity": {"method": "Calculated by the harmonic theory of Allen and Feldman, in r²SCAN+rVV10 without spin, by our plane-wave PAW DFT code. That relaxed the cell's atoms again at its volume, to 0.003 eV/Å, and found its force constants by perturbation theory, at 500 eV and Γ. They were interpolated to 4×4×4 wavevectors, with the long-ranged forces of the Born charges. A mode's diffusivity sums its couplings to the others by the heat flux, and we gave that sum's delta function a Gaussian's standard deviation of 1.2 meV, which is four spacings of the lower half of the modes. The modes have Bose–Einstein statistics, and the structure is frozen at every temperature. Anharmonicity, the long free paths of sound waves, any electrons' heat and a film's interfaces are left out.", "known_error": "It usually reads low, and it failed its check on films. For about 55 bulk oxide glasses at room temperature, it gave a median 0.8 of the measured value, and 0.65 to 1.1 for eight in ten. About a quarter of those were measured as diffusivities, which we multiplied by our own heat capacities. For 19 oxide and nitride films the median was 0.8 too, but that range was 0.5 to 1.6, and it predicted the changes between one laboratory's films no better than assuming none. In–Zn and In–Ga–Zn oxides read 0.45 to 0.75, and no oxide of Hf or Zr could be checked. Other temperatures are nearly unchecked, and the cold values can be much lower still, as Si₃N₄'s was at 100 K.", "at_300_k_w_per_m_k": 0.932, "along_x_y_and_z_at_300_k_w_per_m_k": [0.915, 0.853, 1.03], "by_temperature_w_per_m_k": {"100 K": 0.437, "150 K": 0.625, "200 K": 0.763, "250 K": 0.862, "300 K": 0.932, "400 K": 1.02, "500 K": 1.07, "600 K": 1.1}}, "dielectric_response": {"method": "Perturbation theory in r²SCAN+rVV10 by our DFT code, on a shifted 2×2×2 mesh, with the ions' part from the harmonic modes at Γ. One soft mode can dominate that part in a cell.", "known_error": "These weren't themselves checked against measurements. In 356 oxide cells both constants were a median 2% above those of a method in VASP, whose static constant erred by about 25% against measured oxides. That one was 1.6 to 1.8 times too high for five of nine films with much La or Zr, and only 0.4 to 0.6 of the four highest measured constants, those of Nb₂O₅, SrTa₂O₆, LaLuO₃ and a bismuth borate.", "electronic_dielectric_constant": 4.69, "static_dielectric_constant": 22.8, "mean_born_charges_e": {"Hf": 5.15, "O": -2.55, "Ti": 4.78, "Zr": 5.25}}, "run_times": ["r²SCAN+rVV10 relaxation, perturbation theory with a field and Allen–Feldman sums in our DFT code (99 atoms): 577 s on 16 vCPUs (AMD EPYC)."]}